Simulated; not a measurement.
{"series": "Selective deposition: Hf(OtBu)₄ [tetrakis(tert-butoxo)hafnium] on each surface", "what_changes": "the surface", "about": "These values are gathered from the members' own records, and the series may have further members that aren't given here. A pair of members is compared in the methods that have both. The methods disagree on it if two put it in opposite orders, each by more than any stated margin, and it's otherwise too close to tell if one is within that margin. Signs are counted likewise. A percentage is null where the mean size is within the margin. Agreement between methods doesn't show that they're right.", "quantities": [{"quantity": "the whole molecule's adsorption energy, in eV", "methods_and_checks": ["Plane-wave PAW DFT on slabs in the DFT code. Learned potentials proposed the structures, r²SCAN+rVV10 converged them, and any other method is a single point on those. Energies have no zero-point terms. The fastest of the searched reactions is taken for each member, by transition-state theory at 250 °C and 10 Pa, so its sort can change along the series. No rate can exceed the gas's collisions with a site. A star marks what is bound to the surface, and an amorphous face is one small patch, whose sites may not be typical. A product can fall back until its by-product leaves, or until a further step uses it up, which is assumed to take a second. An H atom that splits off an arriving molecule on a metal is assumed not to return. This method's transition states missed our check against measurements: r²SCAN+rVV10 put 18 of 19, mostly of small molecules on silicon and metals, lower against the gas than experiments do, and was off by 0.38 eV on average (76% of their mean size, or 3.7 decades in a rate at 250 °C), and rev-vdW-DF2 by 0.30 eV (59%). A second check judged r²SCAN+rVV10's mean errors by pass marks that we fixed beforehand. Its measurements are mostly of small molecules, and its desorptions mostly of weakly bound ones, near 200 K. The 55 free-energy barriers to desorption from metals were 22% off, mostly too high, which passes, but is no better than guessing one value for all (rev-vdW-DF2 was 30% off, mostly too low, and misses). Without Au and Ag r²SCAN+rVV10's error is 32%, which would miss. The 31 on bare oxides and graphite were 18% off, which passes (rev-vdW-DF2 was 29% off, and misses). The 20 prefactors of desorption were 1.5 decades off, mostly too high, which only just passes, but is no better than guessing one value for all. The 16 free-energy barriers to a first reaction on metals were 26% off, mostly too low, which misses (rev-vdW-DF2 was 26% off, mostly too low, and misses). The 14 free-energy barriers to a layer's decomposition on metals were 51% off, mostly too high, which misses, and is no better than guessing one value for all (rev-vdW-DF2 was 50% off, and misses). The worst was four times too high, in a perfect layer that left its fragments no free site, and 3 more layers gave no value. The 10 chances that a precursor reacts at a collision were 4.2 decades off, too high in 8, which misses, and is no better than guessing one value for all (rev-vdW-DF2 was 4.0 decades off, too high in 8, and misses). About half of those references are our estimates from the dose that saturates a face, whereas the calculation is for its best site. The 12 chances that H₂ or CH₄ reacts at a collision with a metal were 1.6 decades off, too high in 12, which passes (rev-vdW-DF2 was 1.0 decades off, too high in 10, and passes). The 43 full layers' densities were 27% off, which misses. On metals the outcome was right for 42 of 43 molecules that react on heating, and 18 of 27 that leave whole, which misses. Another 5 of its slowest cases hadn't ended. No rate was checked for a precursor of Mo, Ru or Hf, on a native oxide, or for any precursor on a layer. These are calculated steps on ideal slabs, and no forecast of whether or where a film grows, even where the methods agree. A rule that we built on such steps called 22 of 50 published cases of selective deposition rightly (44%), where always saying “no selectivity” gets 25."], "members": [{"member": "4H-SiC(0001), with one H on each top Si atom", "note": "Its cell is the wider one.", "r²SCAN+rVV10": -0.68, "rev-vdW-DF2": -0.66, "optB88-vdW": -0.97, "HSE06-D3(BJ)": -0.91, "ωB97M-V": -0.88}, {"member": "AlN(0001), with NH₂ on three in four of the top Al atoms and NH₃ on the rest", "note": "The bound molecule comes within 2.6 Å of its periodic image, so its energy includes that contact.", "r²SCAN+rVV10": -1.13, "rev-vdW-DF2": -0.99, "optB88-vdW": -1.48, "HSE06-D3(BJ)": -1.16, "ωB97M-V": -1.26}, {"member": "Cu₂O(100) with 5.6 bridging OH per nm² (a model of copper's native oxide)", "note": "The bound molecule comes within 2.1 Å of its periodic image, so its energy includes that contact. The face has rearranged under the bound molecule, in that 1 of its Cu–O bonds parted. The binding includes that, and no barrier to it was searched for.", "r²SCAN+rVV10": -1.46, "rev-vdW-DF2": -0.86, "optB88-vdW": -1.46, "HSE06-D3(BJ)": -1.48}, {"member": "Ru(0001), with a quarter layer of O in hcp hollows (2×2)", "note": "Its cell is the wider one. The face has rearranged under the bound molecule, in that 1 of its Ru–O bonds parted. The binding includes that, and no barrier to it was searched for.", "r²SCAN+rVV10": -2.3, "rev-vdW-DF2": -1.5, "optB88-vdW": -1.85}, {"member": "TiN(111), with a full layer of NH in the places of the next N", "note": "Its cell is the wider one.", "r²SCAN+rVV10": -1.06, "rev-vdW-DF2": -0.87, "optB88-vdW": -1.28}, {"member": "TiN(111), with a full layer of O in the places of the next N, and H on one O in three", "note": "Its cell is the wider one. The search for poses also met a reacted state (Hf(OtBu)₄ → HfC₁₆H₃₆O₄(H₂)*, with what it took from the face in brackets) at about -2.3 eV in r²SCAN+rVV10, below the bound molecule and every product on the surface that is given. No path to it is given, so the molecule may be held more firmly than these values and rates suggest. Our oxidised TiN ends in a closed, ordered layer, in which each O is bonded to three Ti, with no terminal OH or open Ti. In r²SCAN+rVV10 at 250 °C, eight inhibitors reacted 3 to 26 decades more slowly on it than on our amorphous TiO₂, so a real, disordered oxide on TiN may be far more reactive.", "r²SCAN+rVV10": -1.73, "rev-vdW-DF2": -1.28}, {"member": "a disordered RuO₂ layer on Ru(0001), with 3.8 OH per nm² (a model of ruthenium's native oxide)", "r²SCAN+rVV10": -2.21, "rev-vdW-DF2": -1.71, "optB88-vdW": -2.19}, {"member": "amorphous Al₂O₃ with 7.2 F per nm²", "note": "Its cell is the wider one. The face has rearranged under the bound molecule, in that 1 of its Al–O and 2 of its Al–F bonds parted. The binding includes that, and no barrier to it was searched for.", "r²SCAN+rVV10": -2.8, "rev-vdW-DF2": -2.27, "optB88-vdW": -2.84, "HSE06-D3(BJ)": -2.75, "ωB97M-V": -2.97}, {"member": "amorphous Al₂O₃ with 7.2 OH per nm²", "note": "Its cell is the wider one. One of the face's protons moved to, or well towards, another atom under the bound molecule. The binding includes that, and no barrier to it was searched for.", "r²SCAN+rVV10": -2.25, "rev-vdW-DF2": -1.75, "optB88-vdW": -2.31, "HSE06-D3(BJ)": -2.15, "ωB97M-V": -2.41}, {"member": "amorphous HfO₂ with 6.7 OH per nm²", "note": "Its cell is the wider one.", "r²SCAN+rVV10": -2.5, "rev-vdW-DF2": -1.85, "optB88-vdW": -2.44, "HSE06-D3(BJ)": -2.52, "ωB97M-V": -2.71}, {"member": "amorphous InGaZnO₄ with 6.9 OH per nm²", "note": "Its cell is the wider one. The face has rearranged under the bound molecule, in that 1 of its Ga–O bonds parted. The binding includes that, and no barrier to it was searched for. The bound molecule has a bond far longer than in the gas (Hf–O, by 20%), so it's only loosely called whole.", "r²SCAN+rVV10": -2.77, "rev-vdW-DF2": -2.28, "optB88-vdW": -2.88, "HSE06-D3(BJ)": -2.65, "ωB97M-V": -2.87}, {"member": "amorphous MoO₃ with 4.1 OH per nm² (a model of molybdenum's native oxide)", "note": "The bound molecule comes within 3.0 Å of its periodic image, so its energy includes that contact. The face has rearranged under the bound molecule, in that 1 of its Mo–O bonds parted. The binding includes that, and no barrier to it was searched for. The bound molecule has a bond far longer than in the gas (Hf–O, by 23%), so it's only loosely called whole. D3's coefficients for Mo switch near these structures, by a step of about 0.18 eV for each such atom, so HSE06-D3(BJ)'s values are less sure.", "r²SCAN+rVV10": -1.87, "rev-vdW-DF2": -1.55, "optB88-vdW": -2.18, "HSE06-D3(BJ)": -1.7}, {"member": "amorphous Si₂N₂O with 1.7 NH₂, 3.4 OH and 3.4 NH per nm²", "note": "The bound molecule comes within 2.1 Å of its periodic image, so its energy includes that contact. The search for poses also met a reacted state at about -1.5 eV in r²SCAN+rVV10, below the bound molecule and every product on the surface that is given. No path to it is given, so the molecule may be held more firmly than these values and rates suggest.", "r²SCAN+rVV10": -1.33, "rev-vdW-DF2": -1.03, "optB88-vdW": -1.61, "HSE06-D3(BJ)": -1.33, "ωB97M-V": -1.5}, {"member": "amorphous Si₃N₄ with 4.3 F and 4.3 NH per nm²", "note": "The bound molecule comes within 2.3 Å of its periodic image, so its energy includes that contact.", "r²SCAN+rVV10": -1.26, "optB88-vdW": -1.61, "HSE06-D3(BJ)": -1.38, "ωB97M-V": -1.41}, {"member": "amorphous Si₃N₄ with 4.3 NH₂ and 4.3 NH per nm²", "note": "Its cell is the wider one.", "r²SCAN+rVV10": -1.5, "rev-vdW-DF2": -1.13, "optB88-vdW": -1.64, "HSE06-D3(BJ)": -1.54, "ωB97M-V": -1.7}, {"member": "amorphous Ta₂O₅ with 4.7 OH per nm²", "note": "The bound molecule comes within 2.8 Å of its periodic image, so its energy includes that contact.", "r²SCAN+rVV10": -2.42, "rev-vdW-DF2": -2.02, "optB88-vdW": -2.67, "HSE06-D3(BJ)": -2.51, "ωB97M-V": -2.58}, {"member": "amorphous TiO₂ with 4.1 OH per nm²", "note": "The bound molecule comes within 2.7 Å of its periodic image, so its energy includes that contact.", "r²SCAN+rVV10": -2.47, "rev-vdW-DF2": -2.01, "optB88-vdW": -2.66, "HSE06-D3(BJ)": -2.66, "ωB97M-V": -2.58}, {"member": "amorphous WO₃ with 4.1 OH per nm² (a model of tungsten's native oxide)", "note": "D3's coefficients for W switch near these structures, by a step of about 0.13 eV for each such atom, so HSE06-D3(BJ)'s values are less sure.", "r²SCAN+rVV10": -1.46, "rev-vdW-DF2": -1.21, "optB88-vdW": -1.77, "HSE06-D3(BJ)": -1.39, "ωB97M-V": -1.54}, {"member": "bare C54-TiSi₂(001)", "r²SCAN+rVV10": -3.54, "rev-vdW-DF2": -3.2, "optB88-vdW": -3.53}, {"member": "bare Cu(111)", "note": "Its cell is the wider one.", "r²SCAN+rVV10": -1.62, "rev-vdW-DF2": -0.87, "optB88-vdW": -1.29}, {"member": "bare Mo(110)", "note": "Its cell is the wider one.", "r²SCAN+rVV10": -3.23, "rev-vdW-DF2": -2.6, "optB88-vdW": -2.82}, {"member": "bare NiAl(110)", "note": "The bound molecule comes within 2.0 Å of its periodic image, so its energy includes that contact.", "r²SCAN+rVV10": -1.99, "rev-vdW-DF2": -1.59, "optB88-vdW": -2.1}, {"member": "bare Pt(111)", "note": "Its cell is the wider one.", "r²SCAN+rVV10": -2.79, "optB88-vdW": -2.3}, {"member": "bare Ru(0001)", "note": "Its cell is the wider one.", "r²SCAN+rVV10": -2.9, "rev-vdW-DF2": -2.1, "optB88-vdW": -2.38}, {"member": "bare TiN(100)", "note": "Its cell is the wider one.", "r²SCAN+rVV10": -3.72, "rev-vdW-DF2": -2.93, "optB88-vdW": -3.46}, {"member": "bare W(110)", "note": "Its cell is the wider one.", "r²SCAN+rVV10": -3.39, "rev-vdW-DF2": -2.69, "optB88-vdW": -2.88}, {"member": "bare amorphous Al₂O₃", "note": "The bound molecule comes within 2.2 Å of its periodic image, so its energy includes that contact.", "r²SCAN+rVV10": -3.88, "rev-vdW-DF2": -3.36, "optB88-vdW": -4.0, "HSE06-D3(BJ)": -4.0, "ωB97M-V": -4.12}, {"member": "bare amorphous HfO₂", "note": "The bound molecule comes within 2.3 Å of its periodic image, so its energy includes that contact.", "r²SCAN+rVV10": -3.72, "rev-vdW-DF2": -2.98, "optB88-vdW": -3.67, "HSE06-D3(BJ)": -3.89, "ωB97M-V": -4.06}, {"member": "chlorinated monoclinic HfO₂(-111), with 2.3 terminal Cl and 6.9 bridging Cl per nm²", "r²SCAN+rVV10": -0.97, "rev-vdW-DF2": -0.87, "optB88-vdW": -1.29, "HSE06-D3(BJ)": -1.2, "ωB97M-V": -1.15}, {"member": "hydroxylated monoclinic ZrO₂(-111), with 4.5 bridging OH per nm²", "note": "The face has rearranged under the bound molecule, in that 1 of its Zr–O bonds parted. The binding includes that, and no barrier to it was searched for.", "r²SCAN+rVV10": -2.63, "rev-vdW-DF2": -1.98, "optB88-vdW": -2.65, "HSE06-D3(BJ)": -2.89, "ωB97M-V": -2.95}, {"member": "β-Si₃N₄(0001) with 6.0 OH and 6.0 NH per nm²", "r²SCAN+rVV10": -1.08, "rev-vdW-DF2": -0.84, "optB88-vdW": -1.35, "HSE06-D3(BJ)": -1.08, "ωB97M-V": -1.19}]}, {"quantity": "the energy of the fastest reaction's top, from the reactants, in eV", "methods_and_checks": ["Plane-wave PAW DFT on slabs in the DFT code. Learned potentials proposed the structures, r²SCAN+rVV10 converged them, and any other method is a single point on those. Energies have no zero-point terms. The fastest of the searched reactions is taken for each member, by transition-state theory at 250 °C and 10 Pa, so its sort can change along the series. No rate can exceed the gas's collisions with a site. A star marks what is bound to the surface, and an amorphous face is one small patch, whose sites may not be typical. A product can fall back until its by-product leaves, or until a further step uses it up, which is assumed to take a second. An H atom that splits off an arriving molecule on a metal is assumed not to return. This method's transition states missed our check against measurements: r²SCAN+rVV10 put 18 of 19, mostly of small molecules on silicon and metals, lower against the gas than experiments do, and was off by 0.38 eV on average (76% of their mean size, or 3.7 decades in a rate at 250 °C), and rev-vdW-DF2 by 0.30 eV (59%). A second check judged r²SCAN+rVV10's mean errors by pass marks that we fixed beforehand. Its measurements are mostly of small molecules, and its desorptions mostly of weakly bound ones, near 200 K. The 55 free-energy barriers to desorption from metals were 22% off, mostly too high, which passes, but is no better than guessing one value for all (rev-vdW-DF2 was 30% off, mostly too low, and misses). Without Au and Ag r²SCAN+rVV10's error is 32%, which would miss. The 31 on bare oxides and graphite were 18% off, which passes (rev-vdW-DF2 was 29% off, and misses). The 20 prefactors of desorption were 1.5 decades off, mostly too high, which only just passes, but is no better than guessing one value for all. The 16 free-energy barriers to a first reaction on metals were 26% off, mostly too low, which misses (rev-vdW-DF2 was 26% off, mostly too low, and misses). The 14 free-energy barriers to a layer's decomposition on metals were 51% off, mostly too high, which misses, and is no better than guessing one value for all (rev-vdW-DF2 was 50% off, and misses). The worst was four times too high, in a perfect layer that left its fragments no free site, and 3 more layers gave no value. The 10 chances that a precursor reacts at a collision were 4.2 decades off, too high in 8, which misses, and is no better than guessing one value for all (rev-vdW-DF2 was 4.0 decades off, too high in 8, and misses). About half of those references are our estimates from the dose that saturates a face, whereas the calculation is for its best site. The 12 chances that H₂ or CH₄ reacts at a collision with a metal were 1.6 decades off, too high in 12, which passes (rev-vdW-DF2 was 1.0 decades off, too high in 10, and passes). The 43 full layers' densities were 27% off, which misses. On metals the outcome was right for 42 of 43 molecules that react on heating, and 18 of 27 that leave whole, which misses. Another 5 of its slowest cases hadn't ended. No rate was checked for a precursor of Mo, Ru or Hf, on a native oxide, or for any precursor on a layer. These are calculated steps on ideal slabs, and no forecast of whether or where a film grows, even where the methods agree. A rule that we built on such steps called 22 of 50 published cases of selective deposition rightly (44%), where always saying “no selectivity” gets 25."], "members": [{"member": "4H-SiC(0001), with one H on each top Si atom", "note": "Si–H* + Hf(OtBu)₄ → Si–Hf(OtBu)₃* + tBuOH. Its top is no saddle, but a structure on the way that stands in for one, so it's rough. Its cell is the wider one.", "r²SCAN+rVV10": 1.55, "rev-vdW-DF2": 1.53, "optB88-vdW": 1.14, "HSE06-D3(BJ)": 1.25, "ωB97M-V": 1.3}, {"member": "AlN(0001), with NH₂ on three in four of the top Al atoms and NH₃ on the rest", "note": "N–H* + Hf(OtBu)₄ → N–Hf(OtBu)₃* + tBuOH. In r²SCAN+rVV10 its products lie 0.35 eV above that top, which can matter more to its rate. The bound molecule comes within 2.6 Å of its periodic image, so its energy includes that contact.", "r²SCAN+rVV10": -0.03, "rev-vdW-DF2": 0.34, "optB88-vdW": -0.32, "HSE06-D3(BJ)": 0.03, "ωB97M-V": -0.24}, {"member": "Cu₂O(100) with 5.6 bridging OH per nm² (a model of copper's native oxide)", "note": "O–H* + Hf(OtBu)₄ → O–Hf(OtBu)₃* + tBuOH. The bound molecule comes within 2.1 Å of its periodic image, so its energy includes that contact. The face has rearranged under the bound molecule, in that 1 of its Cu–O bonds parted. The binding includes that, and no barrier to it was searched for.", "rev-vdW-DF2": -0.57, "optB88-vdW": -1.1, "HSE06-D3(BJ)": -1.13}, {"member": "Ru(0001), with a quarter layer of O in hcp hollows (2×2)", "note": "Hf(OtBu)₄ → Hf(OtBu)₃* + OtBu*. One of its bonds parts where no saddle was located, so its saddle is that of another stage. Its saddle is very loose, or another motion's. Its cell is the wider one. The face has rearranged under the bound molecule, in that 1 of its Ru–O bonds parted. The binding includes that, and no barrier to it was searched for.", "r²SCAN+rVV10": -1.94, "rev-vdW-DF2": -1.17, "optB88-vdW": -1.49}, {"member": "TiN(111), with a full layer of NH in the places of the next N", "note": "N–H* + Hf(OtBu)₄ → N–Hf(OtBu)₃* + tBuOH. One of its bonds parts where no saddle was located, so its saddle is that of another stage. Its cell is the wider one.", "r²SCAN+rVV10": -0.25, "rev-vdW-DF2": 0.05, "optB88-vdW": -0.45}, {"member": "TiN(111), with a full layer of O in the places of the next N, and H on one O in three", "note": "O–H* + Hf(OtBu)₄ → O–Hf(OtBu)₃* + tBuOH. The path rises to its products with no saddle. Its cell is the wider one. The search for poses also met a reacted state (Hf(OtBu)₄ → HfC₁₆H₃₆O₄(H₂)*, with what it took from the face in brackets) at about -2.3 eV in r²SCAN+rVV10, below the bound molecule and every product on the surface that is given. No path to it is given, so the molecule may be held more firmly than these values and rates suggest. Our oxidised TiN ends in a closed, ordered layer, in which each O is bonded to three Ti, with no terminal OH or open Ti. In r²SCAN+rVV10 at 250 °C, eight inhibitors reacted 3 to 26 decades more slowly on it than on our amorphous TiO₂, so a real, disordered oxide on TiN may be far more reactive."}, {"member": "a disordered RuO₂ layer on Ru(0001), with 3.8 OH per nm² (a model of ruthenium's native oxide)", "note": "O–H* + Hf(OtBu)₄ → O–Hf(OtBu)₃* + tBuOH. The path rises to its products with no saddle. Another proposed path, which might be lower, came to nothing in DFT."}, {"member": "amorphous Al₂O₃ with 7.2 F per nm²", "note": "Hf(OtBu)₄ → Hf(OtBu)₃* + OtBu*. Its top has no imaginary vibration among the atoms that were moved, so it's very flat, or needs more of the face to move. One of its bonds parts where no saddle was located, so its saddle is that of another stage. Its cell is the wider one. The face has rearranged under the bound molecule, in that 1 of its Al–O and 2 of its Al–F bonds parted. The binding includes that, and no barrier to it was searched for.", "r²SCAN+rVV10": -2.56, "rev-vdW-DF2": -1.98, "optB88-vdW": -2.62, "HSE06-D3(BJ)": -2.5, "ωB97M-V": -2.74}, {"member": "amorphous Al₂O₃ with 7.2 OH per nm²", "note": "O–H* + Hf(OtBu)₄ → O–Hf(OtBu)₃* + tBuOH. Its top is the highest structure on the lowest way through all that DFT's search calculated, and may be no true saddle. In r²SCAN+rVV10 its products lie 0.48 eV above that top, which can matter more to its rate. Its cell is the wider one. One of the face's protons moved to, or well towards, another atom under the bound molecule. The binding includes that, and no barrier to it was searched for.", "r²SCAN+rVV10": -2.03, "rev-vdW-DF2": -1.5, "optB88-vdW": -2.09, "HSE06-D3(BJ)": -1.95, "ωB97M-V": -2.21}, {"member": "amorphous HfO₂ with 6.7 OH per nm²", "note": "O–H* + Hf(OtBu)₄ → O–Hf(OtBu)₃* + tBuOH. A neighbouring proton served, and at the path's end its group hasn't got the reacting group's own in return. In r²SCAN+rVV10 its products lie 0.67 eV above that top, which can matter more to its rate. Its cell is the wider one.", "r²SCAN+rVV10": -2.08, "rev-vdW-DF2": -1.5, "optB88-vdW": -2.05, "HSE06-D3(BJ)": -2.13, "ωB97M-V": -2.12}, {"member": "amorphous InGaZnO₄ with 6.9 OH per nm²", "note": "O–H* + Hf(OtBu)₄ → O–Hf(OtBu)₃* + tBuOH. In r²SCAN+rVV10 its products lie 0.48 eV above that top, which can matter more to its rate. Its cell is the wider one. The face has rearranged under the bound molecule, in that 1 of its Ga–O bonds parted. The binding includes that, and no barrier to it was searched for. The bound molecule has a bond far longer than in the gas (Hf–O, by 20%), so it's only loosely called whole.", "r²SCAN+rVV10": -2.48, "rev-vdW-DF2": -2.08, "optB88-vdW": -2.7, "HSE06-D3(BJ)": -2.35, "ωB97M-V": -2.54}, {"member": "amorphous MoO₃ with 4.1 OH per nm² (a model of molybdenum's native oxide)", "note": "O–H* + Hf(OtBu)₄ → O–Hf(OtBu)₃* + tBuOH. A path with no barrier was found. The bound molecule comes within 3.0 Å of its periodic image, so its energy includes that contact. The face has rearranged under the bound molecule, in that 1 of its Mo–O bonds parted. The binding includes that, and no barrier to it was searched for. The bound molecule has a bond far longer than in the gas (Hf–O, by 23%), so it's only loosely called whole. D3's coefficients for Mo switch near these structures, by a step of about 0.18 eV for each such atom, so HSE06-D3(BJ)'s values are less sure."}, {"member": "amorphous Si₂N₂O with 1.7 NH₂, 3.4 OH and 3.4 NH per nm²", "note": "O–H* + Hf(OtBu)₄ → O–Hf(OtBu)₃* + tBuOH. The bound molecule comes within 2.1 Å of its periodic image, so its energy includes that contact. The search for poses also met a reacted state at about -1.5 eV in r²SCAN+rVV10, below the bound molecule and every product on the surface that is given. No path to it is given, so the molecule may be held more firmly than these values and rates suggest.", "r²SCAN+rVV10": -0.99, "rev-vdW-DF2": -0.72, "optB88-vdW": -1.28, "HSE06-D3(BJ)": -1.0}, {"member": "amorphous Si₃N₄ with 4.3 F and 4.3 NH per nm²", "note": "N–H* + Hf(OtBu)₄ → N–Hf(OtBu)₃* + tBuOH. The bound molecule comes within 2.3 Å of its periodic image, so its energy includes that contact.", "r²SCAN+rVV10": -0.58, "rev-vdW-DF2": -0.34, "optB88-vdW": -0.89, "HSE06-D3(BJ)": -0.65, "ωB97M-V": -0.7}, {"member": "amorphous Si₃N₄ with 4.3 NH₂ and 4.3 NH per nm²", "note": "N–H* + Hf(OtBu)₄ → N–Hf(OtBu)₃* + tBuOH. In r²SCAN+rVV10 its products lie 0.37 eV above that top, which can matter more to its rate. Its cell is the wider one.", "r²SCAN+rVV10": -0.98, "rev-vdW-DF2": -0.64, "optB88-vdW": -1.12, "HSE06-D3(BJ)": -1.01, "ωB97M-V": -1.07}, {"member": "amorphous Ta₂O₅ with 4.7 OH per nm²", "note": "O–H* + Hf(OtBu)₄ → O–Hf(OtBu)₃* + tBuOH. Another proposed path, which might be lower, came to nothing in DFT. In r²SCAN+rVV10 its products lie 0.91 eV above that top, which can matter more to its rate. The bound molecule comes within 2.8 Å of its periodic image, so its energy includes that contact.", "r²SCAN+rVV10": -2.23, "rev-vdW-DF2": -1.86, "optB88-vdW": -2.45, "HSE06-D3(BJ)": -2.3, "ωB97M-V": -2.28}, {"member": "amorphous TiO₂ with 4.1 OH per nm²", "note": "O–H* + Hf(OtBu)₄ → O–Hf(OtBu)₃* + tBuOH. A path with no barrier was found. The bound molecule comes within 2.7 Å of its periodic image, so its energy includes that contact."}, {"member": "amorphous WO₃ with 4.1 OH per nm² (a model of tungsten's native oxide)", "note": "O–H* + Hf(OtBu)₄ → O–Hf(OtBu)₃* + tBuOH. A path with no barrier was found. D3's coefficients for W switch near these structures, by a step of about 0.13 eV for each such atom, so HSE06-D3(BJ)'s values are less sure."}, {"member": "bare C54-TiSi₂(001)", "note": "Hf(OtBu)₄ → C₁₆H₃₅HfO₄* + H*, by C–H scission.", "r²SCAN+rVV10": -2.66, "rev-vdW-DF2": -2.36, "optB88-vdW": -2.63}, {"member": "bare Cu(111)", "note": "Hf(OtBu)₄ → Hf(OtBu)₃* + OtBu*. Its cell is the wider one.", "r²SCAN+rVV10": -1.03, "rev-vdW-DF2": -0.35, "optB88-vdW": -0.76}, {"member": "bare Mo(110)", "note": "Hf(OtBu)₄ → Hf(OtBu)₃* + OtBu*. Its cell is the wider one.", "r²SCAN+rVV10": -2.79, "rev-vdW-DF2": -2.21, "optB88-vdW": -2.43}, {"member": "bare NiAl(110)", "note": "Hf(OtBu)₄ → C₁₆H₃₅HfO₄* + H*, by C–H scission. The bound molecule comes within 2.0 Å of its periodic image, so its energy includes that contact.", "rev-vdW-DF2": -0.61, "optB88-vdW": -0.98}, {"member": "bare Pt(111)", "note": "Hf(OtBu)₄ → C₁₆H₃₅HfO₄* + H*, by C–H scission. Its cell is the wider one.", "r²SCAN+rVV10": -2.12, "rev-vdW-DF2": -1.22, "optB88-vdW": -1.47}, {"member": "bare Ru(0001)", "note": "Hf(OtBu)₄ → C₁₆H₃₅HfO₄* + H*, by C–H scission. Its cell is the wider one.", "r²SCAN+rVV10": -2.32, "rev-vdW-DF2": -1.55, "optB88-vdW": -1.72}, {"member": "bare TiN(100)", "note": "Hf(OtBu)₄ → Hf(OtBu)₃* + OtBu*. Another reaction is quicker, but mostly turns back (Hf(OtBu)₄ → C₁₆H₃₅HfO₄* + H*, by C–H scission, with the H going to the face's N). Its cell is the wider one.", "rev-vdW-DF2": -1.19, "optB88-vdW": -1.72}, {"member": "bare W(110)", "note": "Hf(OtBu)₄ → C₁₆H₃₅HfO₄* + H*, by C–H scission. Its cell is the wider one.", "r²SCAN+rVV10": -2.91, "rev-vdW-DF2": -2.23, "optB88-vdW": -2.36}, {"member": "bare amorphous Al₂O₃", "note": "Hf(OtBu)₄ → Hf(OtBu)₃* + OtBu*. A path with no barrier was found. The bound molecule comes within 2.2 Å of its periodic image, so its energy includes that contact."}, {"member": "bare amorphous HfO₂", "note": "Hf(OtBu)₄ → Hf(OtBu)₃* + OtBu*. Another path is quicker, but mostly turns back (Hf(OtBu)₄ → Hf(OtBu)₃* + OtBu*). The bound molecule comes within 2.3 Å of its periodic image, so its energy includes that contact.", "r²SCAN+rVV10": -2.68, "rev-vdW-DF2": -2.02, "optB88-vdW": -2.63, "HSE06-D3(BJ)": -2.78, "ωB97M-V": -3.03}, {"member": "chlorinated monoclinic HfO₂(-111), with 2.3 terminal Cl and 6.9 bridging Cl per nm²", "note": "Cl* + Hf(OtBu)₄ → OtBu* + HfCl(OtBu)₃. A stretch of its way has no located saddle, and a higher one may lie there. ", "r²SCAN+rVV10": 1.29, "rev-vdW-DF2": 1.33, "optB88-vdW": 0.73, "HSE06-D3(BJ)": 1.25, "ωB97M-V": 1.05}, {"member": "hydroxylated monoclinic ZrO₂(-111), with 4.5 bridging OH per nm²", "note": "O–H* + Hf(OtBu)₄ → O–Hf(OtBu)₃* + tBuOH. In r²SCAN+rVV10 its products lie 0.56 eV above that top, which can matter more to its rate. The face has rearranged under the bound molecule, in that 1 of its Zr–O bonds parted. The binding includes that, and no barrier to it was searched for.", "r²SCAN+rVV10": -2.14, "rev-vdW-DF2": -1.6, "optB88-vdW": -2.23, "HSE06-D3(BJ)": -2.36, "ωB97M-V": -2.3}, {"member": "β-Si₃N₄(0001) with 6.0 OH and 6.0 NH per nm²", "note": "O–H* + Hf(OtBu)₄ → O–Hf(OtBu)₃* + tBuOH.", "r²SCAN+rVV10": -0.75, "rev-vdW-DF2": -0.41, "optB88-vdW": -0.93, "HSE06-D3(BJ)": -0.66, "ωB97M-V": -0.84}]}, {"quantity": "the fastest reaction's barrier from the bound molecule, in eV"}, {"quantity": "the fastest reaction's effective free-energy barrier G at 250 °C and 10 Pa, in eV, such that its rate for a site is (kT/h) exp(−G/kT)"}]}